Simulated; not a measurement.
{"formula": "Pd3As2S8", "space_group": "P-3m1", "property": "lattice thermal conductivity", "of": {"temperature_K": 300}, "method": {"name": "the phonons' Boltzmann equation with three-phonon, four-phonon and isotope scattering, and wave-like tunnelling between branches, on forces from r²SCAN+rVV10", "program": "The DFT code, phono3py 4.13 and FourPhonon 1.3, with our own scripts for the force constants", "known_error": "In our test of r²SCAN+rVV10 near 300 K on 14 crystals of layers or chains, and none of molecules, it was typically a factor of 1.4 from the measured value, and mostly too high."}, "notes": ["The crystal is taken as perfectly ordered, and any mixing of its elements on one kind of site, as in a solid solution, would usually lower the conductivity, and greatly if their masses differ widely.", "The conductivity is a mean over directions, for the perfect lattice as it is at 0 K, whether or not that survives to this temperature.", "The force constants were fitted to the forces in 88 randomly displaced supercells, with Born charges found by perturbation theory with r²SCAN.", "Across weak bonds the value is the least sure: in three layered crystals, other random supercells moved it by 11 to 24%, and the ratio of the best direction to the worst by up to 37%.", "The strongest bonds set the cubic forces' share, which says little of a loosely held atom.", "The carriers' medians are weighted by the heat that each mode carries, and that of the free path needn't be the product of the other two. These medians follow whichever modes still carry the heat, so more scattering can raise them.", "Branches are counted from the lowest at each wavevector.", "The phonons' mesh has 567 wavevectors, and a listed mode's share of the heat is that of all its equivalent wavevectors together. The modes nearest Γ also stand for the longer waves that the mesh misses, so their shares, and those of the lowest frequencies, depend on the mesh.", "Tunnelling between branches is in the conductivity, and is left out of the shares of the heat and of the medians.", "An element's sites are numbered in the order in which the structure lists them.", "Wavevectors q are in the reciprocal axes of the conventional cell.", "The remaining notes are on the crystal's structure and ground state.", "The gap in r²SCAN+rVV10 is typically 20 to 30% too narrow, by our tests."], "structure": {"cell": {"a": 6.901, "c": 7.436}, "sites": [["Pd", "3e", 0.5, 0, 0], ["As", "2d", "1/3", "2/3", 0.3429], ["S", "2d", "1/3", "2/3", 0.6177], ["S", "6i", 0.1751, 0.8249, 0.1769]], "relaxed_in": "r²SCAN+rVV10", "starting_structure": "a calculated one from the Open Quantum Materials Database"}, "values": {"conductivity_W_per_m_K": 2.3, "conductivity_by_axis_W_per_m_K": {"a": 2.4, "b": 2.4, "c": 2.0}, "isotopically_pure_conductivity_W_per_m_K": 2.3, "conductivity_in_100_nm_grains_W_per_m_K": 1.4, "conductivity_by_axis_within_one_100_nm_grain_W_per_m_K": {"a": 1.6, "b": 1.6, "c": 1.1}, "frequency_below_which_heat_is_carried_in_100_nm_grains_cm-1": {"50%": 36, "90%": 143}, "percent_of_heat_by_the_lowest_three_branches_in_100_nm_grains": 66, "lattice_thermal_diffusivity_mm2_per_s": 1.4, "isochoric_heat_capacity_MJ_per_m3_K": 1.56, "heat_carriers": {"median_free_path_nm": 47, "median_speed_km_per_s": 1.6, "median_lifetime_ps": 25, "percent_of_heat_capacity_that_carries_half_the_heat": 0.79}, "frequency_below_which_heat_is_carried_cm-1": {"50%": 28, "90%": 117}, "percent_of_heat_by_frequency_cm-1": {"0 to 20": 29, "20 to 40": 42, "40 to 60": 6, "60 to 80": 5, "80 to 100": 4, "100 to 120": 5, "120 to 140": 2, "140 to 160": 3, "over 160": 4}, "percent_of_heat_by_branch": {"1": 25, "2": 26, "3": 26, "4": 3, "5": 1, "6": 1, "7 to 39": 18}, "modes_that_carry_the_most_heat": [{"branch": 3, "at": "q = (1/9, 0, 0)", "equivalent_wavevectors": 6, "frequency_cm-1": 18, "speed_km_per_s": 2.8, "lifetime_ps": 86, "percent_of_heat": 7.7}, {"branch": 2, "at": "q = (1/9, 0, 0)", "equivalent_wavevectors": 6, "frequency_cm-1": 12, "speed_km_per_s": 2.0, "lifetime_ps": 87, "percent_of_heat": 4.1}, {"branch": 3, "at": "q = (0, 0, 1/7)", "equivalent_wavevectors": 2, "frequency_cm-1": 21, "speed_km_per_s": 3.0, "lifetime_ps": 95, "percent_of_heat": 3.9}, {"branch": 3, "at": "q = (1/9, 0, 1/7)", "equivalent_wavevectors": 6, "frequency_cm-1": 28, "speed_km_per_s": 2.8, "lifetime_ps": 39, "percent_of_heat": 3.3}, {"branch": 1, "at": "q = (0, 1/9, 1/7)", "equivalent_wavevectors": 6, "frequency_cm-1": 15, "speed_km_per_s": 1.6, "lifetime_ps": 93, "percent_of_heat": 2.7}, {"branch": 1, "at": "q = (1/9, 0, 1/7)", "equivalent_wavevectors": 6, "frequency_cm-1": 14, "speed_km_per_s": 1.6, "lifetime_ps": 92, "percent_of_heat": 2.5}, {"branch": 3, "at": "q = (0, 1/9, 1/7)", "equivalent_wavevectors": 6, "frequency_cm-1": 27, "speed_km_per_s": 2.7, "lifetime_ps": 32, "percent_of_heat": 2.4}, {"branch": 2, "at": "q = (0, 1/9, 1/7)", "equivalent_wavevectors": 6, "frequency_cm-1": 17, "speed_km_per_s": 1.8, "lifetime_ps": 68, "percent_of_heat": 2.3}], "heat_capacity_weighted_anharmonic_linewidth_percent_of_frequency": 1.2, "cubic_forces_at_classical_thermal_displacements_percent_of_harmonic": 18, "four_phonon_percent_of_heat_carrying_phonons_scattering": 9, "tunnelling_percent_of_conductivity": 3}, "ground_state": {"method": "r²SCAN+rVV10", "program": "dft", "energy_above_hull_meV_per_atom": 91, "magnetic_order": "none"}, "notes_on_the_results": {"notes": ["The conductivity would be 11% higher without four-phonon scattering, and 3% lower in the relaxation-time approximation.", "Our own correction for the longest sound waves, which phono3py's mesh samples poorly, gives 14% of the conductivity.", "The grains' walls are taken to scatter every phonon. The conductivity in grains includes 0.08 W/(m K) of tunnelling, which was calculated again with the walls' scattering added to the modes' widths. The values by axis within one grain include tunnelling.", "Tunnelling isn't calculated again for the mean values without four-phonon scattering and with one isotope of each element, but is held at 0.08 W/(m K).", "By the fitted force constants, the lowest optical mode at Γ is 72 cm⁻¹, with 64% of its kinetic energy on S (54% on S1 and 10% on S2) and 32% on Pd; and the lowest mode of the waves that double the cell, at A, is 30 cm⁻¹, moving the atoms mostly perpendicular to c, with 54% of its kinetic energy on Pd, 29% on S (29% on S2) and 17% on As. Under 40 cm⁻¹ the fit can be off by tens of cm⁻¹, and can hide a weak instability. A mode can be low because its atoms are heavy, so these shares needn't show which atom is held most loosely.", "A separate calculation of its harmonic spectrum, by frozen waves, found no imaginary mode at its own wavevectors."]}, "run_times": {"this_property": ["Drawing of randomly displaced supercells: 1 s on 4 vCPUs (AMD EPYC).", "r²SCAN+rVV10 single point, 92 runs: from 9 s (39 atoms, 2×2×2 k-mesh) to 35 s (65 atoms, 6 k-points) on 16 vCPUs, summing to 26 min.", "r²SCAN DFPT permittivity and Born charges with their ground state (13 atoms, 5×5×5 k-mesh, further k-points of its own for the field's response): 38 s on 16 vCPUs (AMD EPYC).", "phono3py and FourPhonon, phonon Boltzmann transport with three-phonon scattering and randomly sampled four-phonon processes, after a fit of force constants to given forces (13 atoms, 567 three-phonon q-points): 4.2 min on 16 vCPUs (AMD EPYC).", "Together these used 8.2 vCPU-hours."]}}